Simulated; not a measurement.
{"formula": "Sc3Ag2Ga4", "space_group": "C2/m", "property": "electric field gradients and quadrupole couplings", "method": {"name": "r²SCAN", "program": "dft", "known_error": "In our tests on 74 crystals, 83 quadrupole couplings of various elements lay typically 10% from the measured ones, and within 25% four times in five, though small ones can be far off."}, "notes": ["The gradients are for atoms at rest. Vzz is the tensor's principal value of largest size. A coupling is the size of eQVzz/h, for the isotope's tabulated quadrupole moment Q (Stone, IAEA, INDC(NDS)-0833, 2021). A site's number counts its element's sites in the structure's order."], "caution": "Some of these results are doubtful; see the notes after them.", "values": {"sites": {"Sc1": {"Vzz_1e21_V_per_m2": -1.89, "asymmetry": 0.75, "isotope": "45Sc", "quadrupole_coupling_size_MHz": 10.1, "highest_NQR_line_MHz": 2.03}, "Sc2": {"Vzz_1e21_V_per_m2": -2.15, "asymmetry": 0.36, "isotope": "45Sc", "quadrupole_coupling_size_MHz": 11.4, "highest_NQR_line_MHz": 2.41}, "Ag": {"Vzz_1e21_V_per_m2": 13.0, "asymmetry": 0.03}, "Ga1": {"Vzz_1e21_V_per_m2": 6.92, "asymmetry": 0.57, "Vzz_axis": "at 81° to its shortest bond (to Ga)", "isotope": "69Ga", "quadrupole_coupling_size_MHz": 28.6, "highest_NQR_line_MHz": 15.1}, "Ga2": {"Vzz_1e21_V_per_m2": -5.35, "asymmetry": 0.8, "Vzz_axis": "towards a neighbouring Ag", "isotope": "69Ga", "quadrupole_coupling_size_MHz": 22.1, "highest_NQR_line_MHz": 12.2}}}, "structure": {"cell": {"a": 10.089, "b": 4.421, "c": 8.236, "beta": 116.79}, "sites": [["Sc", "2a", 0, 0, 0], ["Sc", "4i", 0.3344, 0, 0.3358], ["Ag", "4i", 0.3863, 0, 0.721], ["Ga", "4i", 0.0387, 0, 0.3737], ["Ga", "4i", 0.2541, 0, 0.9235]], "relaxed_in": "r²SCAN", "starting_structure": "a calculated one from the Alexandria database"}, "ground_state": {"method": "r²SCAN", "program": "dft", "energy_above_hull_meV_per_atom": 4, "magnetic_order": "none"}, "notes_on_the_results": {"notes": ["By Löwdin's projections, Ga1's p orbital along the axis of Vzz holds 0.81 electrons, and the two across it 0.97 each on average; Ga2's p orbital along the axis of Vzz holds 0.98 electrons, and the two across it 0.80 each on average. These counts move charge from anions to cations, so they compare only between sites with like neighbours, and to about 0.03 electron. In our tests an imbalance of under 0.2 electron followed the gradient poorly.", "At Sc1, Sc2 and Ag, a coarser mesh of k-points may change the gradient by up to a quarter, or by 0.04 × 10²¹ V/m² where it is small."]}, "run_times": {"this_property": ["r²SCAN single point with electric field gradients, 2 runs (9 atoms): 23 s (1,344 k-points) and 38 s (2,700 k-points) on 16 vCPUs (AMD EPYC).", "r²SCAN single point (9 atoms, 576 k-points): 15 s on 16 vCPUs (AMD EPYC).", "Together these used 20 vCPU-minutes."]}}